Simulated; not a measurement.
{"formula": "Ba2PdPt3Bi4", "space_group": "P-4m2", "property": "optical response and colour of a metal", "method": {"name": "r²SCAN+rVV10", "program": "dft", "known_error": "In our tests on 21 metals, its reflectance near 633 nm missed the measured one by 4 percentage points in the median, but by 19 to 28 in copper, TiN and AuAl₂, and in an earlier test by 38 in VN."}, "notes": ["The spectrum is that of independent particles, without local fields or spin–orbit coupling. The free electrons' damping isn't calculated, but taken as 0.1 eV. The transitions between bands are smeared by 0.1 eV, and their lifetimes, which would smooth peaks and dips, are left out.", "A reflectance is a flat surface's at normal incidence, and the colour is that of its mirror reflection in daylight. They and ε are means over polarisations. The film is free-standing and has that mean ε, and the sunlight is AM1.5G. The sphere is far smaller than the wavelength, and a value for a range is a mean over photon energy. The dip is the lowest clear local minimum from 390 to 750 nm, and its place is only rough.", "The lowest plasmon is taken as the first energy at which ε₁ rises through zero with an ε₂ under 2, or under 5 if that zero is sharp. The strongest peak of energy loss can lie far higher. Over 8 eV ε₁ often grazes zero, so the plasmon can be many eV wide, and another zero could have counted. Its energy hasn't been tested against measurement."], "values": {"unscreened_plasma_energy_of_free_electrons_eV": 3.77, "least_unscreened_plasma_energy_over_polarisations_eV": 2.09, "polarisation_of_plasmon_and_onset": "across c", "lowest_plasmon_eV": 11.0, "interband_onset_eV": null, "reflectance_percent": {"450 nm": 41, "550 nm": 41, "633 nm": 46, "650 nm": 49}, "permittivity_at_633_nm": {"ε1": -1.7, "ε2": 10}, "dip_in_reflectance": {"wavelength_nm": 490, "reflectance_percent": 38}, "interband_ε2": {"0.5 eV": 64, "0.75 eV": 35, "1 eV": 22, "1.25 eV": 22, "1.5 eV": 15, "2 eV": 9.7, "3 eV": 10, "5 eV": 8.3}, "plasmonic_quality_−ε1/ε2_at_633_nm": 0.17, "colour_CIELAB": {"L*": 70, "a*": 4, "b*": 1, "C*": 4}, "sunlight_absorbed_by_an_opaque_piece_percent": 45, "daylight_through_a_10_nm_film_percent": 40, "width_of_hyperbolic_range_eV": 0.0, "absorption_of_a_small_sphere_in_water_um2_per_um3": {"400 to 700 nm": 21, "700 to 1350 nm": 7.9}, "mean_interband_ε2_from_800_to_2500_nm": 29}, "structure": {"cell": {"a": 4.911, "c": 10.79}, "sites": [["Ba", "2g", 0, 0.5, 0.2406], ["Pd", "1a", 0, 0, 0], ["Pt", "1b", 0.5, 0.5, 0], ["Pt", "2g", 0, 0.5, 0.6234], ["Bi", "1c", 0.5, 0.5, 0.5], ["Bi", "1d", 0, 0, 0.5], ["Bi", "2g", 0, 0.5, 0.878]], "relaxed_in": "r²SCAN+rVV10", "starting_structure": "a calculated one from the Alexandria database"}, "ground_state": {"method": "r²SCAN+rVV10", "program": "dft", "energy_above_hull_meV_per_atom": 9, "magnetic_order": "none"}, "notes_on_the_results": {"notes": ["The free electrons' plasma energy is 3.77 eV (4.4 across c and 2.1 along c). The plasmon is given for light polarised across c, where the crystal conducts best. That polarisation's ε₁ first rises through zero at 2.00 eV, but with an ε₂ of 9.8 that is too damped to count as a plasmon. The lowest zero that is sharp, or has little loss, is the plasmon at 11.00 eV.", "For light polarised across c, the ε₂ of the transitions between bands is already over 1 at 0.3 eV, the lowest energy that is looked at, so no onset is given. A clear window, in which it stays under 1 just above the plasmon, is looked for only where the plasmon lies under 5 eV.", "At 633 nm, depending on the polarisation, it reflects 44% across c and 51% along c, a contrast of 8 points by the unrounded values.", "The absorption of a small sphere of it in water has no strong, clear peak between 0.5 and 5 eV, but rises to 52 μm² per μm³ by 5 eV. The sphere's plasmon needs ε₁ near −3.5 and a small ε₂.", "From 6.11 eV to 6.60 eV, ε₁ is negative for one polarisation and positive for another, and that is the widest of several such stretches. But to count as hyperbolic it has to be larger in size than ε₂ in both, and no such range is 0.05 eV wide. Within that stretch it comes nearest at 6.44 eV, where ε is −2.1 + 6.1i across c and 1.0 + 6.6i along c."]}, "run_times": {"this_property": ["r²SCAN+rVV10 single point with independent-particle optics (10 atoms, 256 k-points, 128-point k-mesh for the optics, 180 bands, k·p interpolation between the k-points): 3.2 min on 4 vCPUs (AMD EPYC)."]}}